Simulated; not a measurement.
{"formula": "Ba2MgIn6", "space_group": "P-3m1", "property": "optical response and colour of a metal", "method": {"name": "r²SCAN", "program": "dft", "known_error": "In our tests on 21 metals, its reflectance near 633 nm missed the measured one by 4 percentage points in the median, but by 19 to 28 in copper, TiN and AuAl₂, and in an earlier test by 38 in VN."}, "notes": ["The spectrum is that of independent particles, without local fields or spin–orbit coupling. The free electrons' damping isn't calculated, but taken as 0.1 eV. The transitions between bands are smeared by 0.1 eV, and their lifetimes, which would smooth peaks and dips, are left out.", "A reflectance is a flat surface's at normal incidence, and the colour is that of its mirror reflection in daylight. They and ε are means over polarisations. The film is free-standing and has that mean ε, and the sunlight is AM1.5G. The sphere is far smaller than the wavelength, and a value for a range is a mean over photon energy. The dip is the lowest clear local minimum from 390 to 750 nm, and its place is only rough.", "The lowest plasmon is taken as the first energy at which ε₁ rises through zero with an ε₂ under 2, or under 5 if that zero is sharp. The strongest peak of energy loss can lie far higher. Over 8 eV ε₁ often grazes zero, so the plasmon can be many eV wide, and another zero could have counted. Its energy hasn't been tested against measurement."], "structure": {"cell": {"a": 6.747, "c": 6.799}, "sites": [["Ba", "2d", "1/3", "2/3", 0.1409], ["Mg", "1a", 0, 0, 0], ["In", "6i", 0.1754, 0.8246, 0.663]], "relaxed_in": "r²SCAN", "starting_structure": "a calculated one from the Alexandria database"}, "values": {"unscreened_plasma_energy_of_free_electrons_eV": 3.55, "least_unscreened_plasma_energy_over_polarisations_eV": 2.58, "polarisation_of_plasmon_and_onset": "across c", "lowest_plasmon_eV": 10.33, "interband_onset_eV": null, "reflectance_percent": {"450 nm": 60, "550 nm": 64, "633 nm": 64, "650 nm": 64}, "permittivity_at_633_nm": {"ε1": -6.6, "ε2": 21}, "dip_in_reflectance": {"wavelength_nm": 420, "reflectance_percent": 59}, "interband_ε2": {"0.5 eV": 113, "0.75 eV": 71, "1 eV": 37, "1.25 eV": 24, "1.5 eV": 23, "2 eV": 21, "3 eV": 13, "5 eV": 3.3}, "plasmonic_quality_−ε1/ε2_at_633_nm": 0.31, "colour_CIELAB": {"L*": 84, "a*": -1, "b*": 3, "C*": 3}, "sunlight_absorbed_by_an_opaque_piece_percent": 34, "daylight_through_a_10_nm_film_percent": 22, "width_of_hyperbolic_range_eV": 0.0, "absorption_of_a_small_sphere_in_water_um2_per_um3": {"400 to 700 nm": 15, "700 to 1350 nm": 4.3}, "mean_interband_ε2_from_800_to_2500_nm": 48}, "ground_state": {"method": "r²SCAN", "program": "dft", "energy_above_hull_meV_per_atom": 59, "magnetic_order": "none"}, "notes_on_the_results": {"notes": ["The free electrons' plasma energy is 3.55 eV (3.9 across c and 2.6 along c). The plasmon is given for light polarised across c, where the crystal conducts best. With the transitions between bands, the lowest plasmon lies at 10.33 eV, where that polarisation's ε₁ rises through zero and ε₂, with the free electrons' part, is 0.30.", "For light polarised across c, the ε₂ of the transitions between bands is already over 1 at 0.3 eV, the lowest energy that is looked at, so no onset is given. A clear window, in which it stays under 1 just above the plasmon, is looked for only where the plasmon lies under 5 eV.", "At 633 nm, by axis, ε is −13 + 19i across c and 5.5 + 26i along c. Depending on the polarisation, it reflects 68% across c and 55% along c, a contrast of 13 points.", "The absorption of a small sphere of it in water has no strong, clear peak between 0.5 and 5 eV, but rises to 159 μm² per μm³ by 5 eV. The sphere's plasmon needs ε₁ near −3.5 and a small ε₂.", "From 0.94 eV to 2.28 eV, ε₁ is negative for one polarisation and positive for another, and that is the widest of several such stretches. But to count as hyperbolic it has to be larger in size than ε₂ in both, and no such range is 0.05 eV wide. Within that stretch it comes nearest at 1.59 eV, where ε is −14 + 24i across c and 12 + 20i along c."]}, "run_times": {"this_property": ["r²SCAN single point with independent-particle optics (9 atoms, 336 k-points, 138 bands, k·p interpolation between the k-points): 86 s on 4 vCPUs (AMD EPYC)."]}}